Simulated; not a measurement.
{"formula": "SrRuZnGa2", "space_group": "P4/mmm", "property": "Mössbauer parameters", "of": {"nucleus": "99Ru"}, "method": {"name": "r²SCAN", "program": "dft", "known_error": "In our tests its isomer shifts missed 11 measured ones by 0.06 mm/s on average, of a range of 1.9."}, "notes": ["The parameters are for atoms at rest. Velocities are for the γ ray of 89.4 keV. The coupling is eQVzz, for the excited level's tabulated quadrupole moment Q of +231 mb (Stone, IAEA, INDC(NDS)-0833, 2021).", "The isomer shift is against Ru metal, from the density at the nucleus by a straight line that is fitted to the measured shifts of 11 sites. Four of those are complex ions, which we calculated in salts of our own choice. We haven't compared this nucleus's calculated couplings with measured ones."], "caution": "Some of these results are doubtful; see the notes after them.", "values": {"sites": {"Ru": {"isomer_shift_mm_per_s": -0.18, "quadrupole_coupling_mm_per_s": -0.07, "Vzz_1e21_V_per_m2": -0.89, "asymmetry": 0, "Vzz_axis": "along c (towards a neighbouring Zn)"}}}, "structure": {"cell": {"a": 4.748, "c": 4.871}, "sites": [["Sr", "1a", 0, 0, 0], ["Ru", "1d", 0.5, 0.5, 0.5], ["Zn", "1c", 0.5, 0.5, 0], ["Ga", "2e", 0, 0.5, 0.5]], "relaxed_in": "r²SCAN", "starting_structure": "a calculated one from the Alexandria database"}, "ground_state": {"method": "r²SCAN", "program": "dft", "energy_above_hull_meV_per_atom": 0, "magnetic_order": "none"}, "notes_on_the_results": {"notes": ["At Ru, a coarser mesh of k-points changes the quadrupole coupling by 0.01 mm/s.", "By Löwdin's projections, Ru's d orbitals hold 7.67 electrons, and dxy + dx²−y² − (dxz + dyz)/2 − dz² is −0.22, with z along the axis of Vzz. These counts move charge from anions to cations, so they compare only between sites with like neighbours, and to about 0.03 electron. A positive imbalance makes Vzz more positive, but uneven p orbitals, which aren't counted, often outweigh it."]}, "run_times": {"this_property": ["r²SCAN single point with electric field gradients, 2 runs (5 atoms): 13 s (1,694 k-points) and 28 s (3,456 k-points) on 4 vCPUs (AMD EPYC).", "r²SCAN single point (5 atoms, 810 k-points): 11 s on 4 vCPUs (AMD EPYC).", "Together these used 3.5 vCPU-minutes."]}}